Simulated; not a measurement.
{"formula": "CoIrGe", "space_group": "Pnma", "property": "magnetic ground state among collinear orders", "method": {"name": "r²SCAN", "program": "dft", "known_error": "On metals of V to Ni other than oxides and halides in our tests, it told rightly whether a magnet has a net moment or is an antiferromagnet in 82 of 96, made strong magnets' net moments 14% too large on average, and gave moments to 13 of 22 that have no magnetic order. Its competing phases and elements may have used any of our builds. Put on one zero, their energies agreed within 0.13 meV per atom in nine of ten, but about one magnetic run in fifty ended in another state."}, "notes": ["The moments are spins alone, and a site's is that within a sphere whose radius is about 0.4 of its atom's shortest bond.", "The values with spin–orbit coupling rest on a further run, with no atom moved and the spins started along c. All the others leave it out.", "Moments that are too large can reverse the polarisation's sign, as they do in iron.", "r²SCAN puts the magnetic metals Cr, Fe and Co too low in energy beside many of their compounds, so one that has been made can seem unstable, most of all where that element is among its competing phases.", "In our tests r²SCAN made most magnetic metals' net moments too large, a few by over half. A weak moment can be several times too large, and even a large one may not be real."], "caution": "Some of these results are doubtful; see the notes after them.", "values": {"magnetic_order": "ferromagnetic", "kind_of_order_is_decided_in_this_method": false, "net_moment_μB_per_formula_unit": 1.52, "magnetisation_T": 0.45, "site_moments_μB": {"Co": 1.6, "Ir": 0.08}, "spin_polarisation_at_fermi_level_percent": -42, "with_spin_orbit": {"sizes_of_spin_moments_μB": {"Co": 1.61}, "net_spin_moment_μB_per_formula_unit": 1.54}, "without_it_on_the_same_k_points": {"sizes_of_spin_moments_μB": {"Co": 1.62}, "net_spin_moment_μB_per_formula_unit": 1.56}, "list_of_orders": [{"order": "parallel spins", "energy_meV_per_magnetic_atom": 0}, {"order": "spins opposed in none of the Co–Co pairs at 2.60 Å, all at 3.99 Å and half at 4.03 Å", "energy_meV_per_magnetic_atom": 9.4}, {"order": "spins opposed in half of the Co–Co pairs at 2.60 Å, none at 3.99 Å and all at 4.03 Å", "energy_meV_per_magnetic_atom": 49}, {"order": "spins opposed in none of the Co–Co pairs at 2.60 Å, none at 3.99 Å and all at 4.03 Å", "energy_meV_per_magnetic_atom": 70}, {"order": "spins opposed in all of the Co–Co pairs at 2.60 Å, none at 3.99 Å and none at 4.03 Å", "energy_meV_per_magnetic_atom": 145}]}, "structure": {"cell": {"a": 5.148, "b": 3.987, "c": 7.68}, "sites": [["Co", "4c", 0.0352, 0.25, 0.2268], ["Ir", "4c", 0.1865, 0.25, 0.5589], ["Ge", "4c", 0.1877, 0.25, 0.8876]], "relaxed_in": "r²SCAN", "starting_structure": "a calculated one from the Alexandria database"}, "ground_state": {"method": "r²SCAN", "program": "dft", "energy_above_hull_meV_per_atom": 119}, "notes_on_the_results": {"notes": ["By their coarse meshes of k-points, the list's energies can be several meV off.", "The polarisation is averaged over about 0.1 eV, and is negative since it favours the minority spin.", "The magnetic order is undecided, since the lowest states are too close to rank with confidence. One of them has opposed spins and no net moment, and the values are for another.", "This is the lowest state found from 13 collinear starts. The list's distances and energies, per Co, are from rougher runs with fewer k-points, on the structure relaxed from parallel spins. With the two compared states relaxed and with the full k-points, the best other state lies 2.8 meV per Co higher. The list leaves out further states, from +79 up."]}}